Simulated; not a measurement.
{"formula": "SiC", "crystal": "4H-SiC", "space_group": "P6_3mc", "property": "how much a point defect lowers the lattice thermal conductivity", "of": {"defect": "As between the atoms", "charge": 5, "unpaired_electrons": 0, "masses_amu": {"As": 74.9}, "1e20_per_cm3_as_percent_of_the_atoms": 0.1}, "series": ["Defects between the atoms in 4H-SiC, at a charge of +5, as scatterers of heat", "As between the atoms in 4H-SiC, at each charge, as a scatterer of heat", "As between the atoms in different crystals, at a charge of +5, as a scatterer of heat"], "method": {"programs": "VASP 6.6.1 for the forces, phono3py 4.13 for three-phonon scattering and the Boltzmann equation, FourPhonon 1.3 for four-phonon scattering, and our own scripts for the sum over the three lowest branches, isotope scattering (by Tamura's formula), relaxations, force constants and T-matrix", "steps": ["The defect's spin and starting structure were taken from a separate search of ours in VASP, among several structures.", "It was relaxed in r²SCAN in supercells of 72 and 256 sites, and from r²SCAN's structure in HSE06 and in PBEsol in 72, each at that method's own lattice constants, in a uniform background charge. Since one k-point can distort a defect in the small supercell, r²SCAN relaxed it there with 3 symmetric ones, and the force that one alone then leaves was taken out of the other two methods' relaxations. Its distances and stretching constants are given for the large supercell in r²SCAN, and for the small one in the other two.", "In each of those, force constants were calculated for the guest and its first neighbours, and for any far-moved or spin-bearing atoms and their neighbours, by moves of ±0.02 Å, with symmetry used for equivalent atoms. In r²SCAN's small supercell that was done for the nearest 22 atoms, out to about the second neighbours, and every method takes the outer ones' part from there. HSE06 and PBEsol take the change from the small supercell to the large one from r²SCAN. Further out, to about 8 Å, the change in the force constants comes from the defect's strain and the pure crystal's third-order constants.", "Each phonon's rate of scattering is the T-matrix's, which holds to all orders for one defect in an endless crystal (after Mingo and others, 2010). It's averaged over the defect's orientations, multiplied by the concentration, and added to the phonon's other rates. A rate that is given for a frequency is a weighted mean over the phonons within about 12% of it, each scaled to it as the fourth power (or within about 20% and as the square, for the pure crystal's). So near a sharp resonance it can be far from the rate at that very frequency. Mass and bonds interfere, so their separate parts don't add up to the whole. A resonance here is a frequency at which one scattering channel's phase shift rises through an odd multiple of π/2, where that channel scatters as strongly as it can. It may be sharp or very broad, and is counted only if the shift goes on by at least 0.1π before it falls back. The shifts are found with the crystal's spectrum smoothed over about 0.2% of its highest frequency, so a resonance that needs a sharper feature of that spectrum, such as a flat band's edge, isn't counted. In 200 tests on coarser grids of frequencies and wavevectors, 96% gave the same result within 3%. In the others the lowest resonance moved by up to 60%, or was found on only one grid.", "The pure crystal was relaxed in each method, at 0 K and with no thermal expansion. HSE06's was relaxed in r²SCAN with the hybrid's change in the forces and stress added, as found in a supercell of 72 atoms.", "Its harmonic force constants come from moving each atom by ±0.02 Å, in r²SCAN in a supercell of 256 atoms. HSE06's and PBEsol's are those, plus the method's own difference from r²SCAN in 72 atoms. Each supercell has one k-point, away from Γ, and a cutoff of 420 eV. The dipoles' long-range part has VASP's Born charges in PBEsol, and the electronic permittivity in r²SCAN from our DFT code. It's multiplied by 1.02 in HSE06 and 0.92 in PBEsol, as fitted to their distant force constants.", "Its third- and fourth-order constants were fitted to the forces in small, randomly shaken supercells, in r²SCAN and in PBEsol. HSE06 has no fit of its own. It takes r²SCAN's, with the third order multiplied by 1.03, the ratio of the two methods' cubic forces in one shaken supercell.", "The conductivity is the lattice's alone, with three-phonon, four-phonon and natural isotope scattering, and is a mean over directions unless one is named. Relaxation times were summed over a mesh of 3,703 wavevectors, except in the three lowest branches, which our own script summed over 6,000 distinct ones that crowd towards Γ. There the three- and four-phonon rates are interpolated, with the three-phonon ones near Γ calculated on meshes two and four times as fine. For longer waves than were calculated, both are taken to fall as the square of the frequency. What the full solution of the Boltzmann equation adds to the relaxation times' result was taken from a mesh of 1,125 wavevectors, and the tunnelling between branches was added."], "known_error": "This method missed our pass mark against measurements at 300 K. For 11 impurities that give few free carriers, r²SCAN's added thermal resistivity is typically off by a factor of 1.6, either way, where the mark was 1.5. The worst three are off by 2.5 to 3, and the conductivity itself typically by 22%. Of 21 pairs of their samples that differ clearly, 15 are in the right order. A twelfth impurity gave no result. No interstitial is in that check. It's much worse for dopants that give free carriers. For five in Si, 3C-SiC and GaN, the measured added resistivity is typically four times r²SCAN's, and can be far more, probably because the carriers' own scattering is left out. So these values aren't those of a crystal with that many free carriers. The change in the force constants is cut off beyond the nearest atoms, in every method alike. Against r²SCAN's own forces for a frozen sound wave, on ten dopants, that put the bonds' part of the scattering off by about 10% in the middle of the acoustic band, and by a typical factor of 1.5 (2.7 at worst) at the lowest frequencies tested, either way. Against published calculations of 12 defects, r²SCAN's added resistivity is within 40% for nine. For three shallow dopants it's about two to four times smaller than theirs, which we haven't explained."}, "results": {"r²SCAN": {"mean_conductivity_at_300_K_without_free_carriers_W_per_m_K": {"pure": 412, "1e17 per cm³": 410, "1e18 per cm³": 397, "1e19 per cm³": 314, "1e20 per cm³": 155, "1e21 per cm³": 53.3}, "defects_per_cm3_that_lower_it_by": {"a tenth": 3.1e+18, "half": 4.6e+19}, "with_1e20_defects_per_cm3": {"fall_at_300_K_percent": 62, "added_thermal_resistivity_at_300_K_m_K_per_kW": 4.0, "conductivity_at_300_K_with_part_of_the_scattering_W_per_m_K": {"the change of the bonds alone, as if the guest had no mass": 228}, "other_conductivities_W_per_m_K": {"across c, at 300 K": {"pure": 438, "with_defects": 158}, "along c, at 300 K": {"pure": 360, "with_defects": 150}, "at 200 K": {"pure": 898, "with_defects": 259}, "at 400 K": {"pure": 260, "with_defects": 114}, "at 600 K": {"pure": 150, "with_defects": 79.3}, "with boundaries that limit free paths to 20 nm, at 300 K": {"pure": 32.1, "with_defects": 19.6}, "with boundaries that limit free paths to 100 nm, at 300 K": {"pure": 93.8, "with_defects": 37.1}, "with boundaries that limit free paths to 1000 nm, at 300 K": {"pure": 233, "with_defects": 70.8}}, "below_which_half_of_the_heat_is_carried_by_relaxation_times_at_300_K": {"frequency_THz": {"pure": 5.1}, "free_path_nm": {"pure": 700}}, "mean_scattering_rates_of_phonons_at_300_K_per_ns": {"2 THz": {"by_the_defects": 0.6, "by_their_bonds_alone": 0.11, "in_the_pure_crystal": 1.9}, "3 THz": {"by_the_defects": 3.2, "by_their_bonds_alone": 0.7, "in_the_pure_crystal": 6.6}, "4 THz": {"by_the_defects": 12, "by_their_bonds_alone": 2.9, "in_the_pure_crystal": 6.6}, "6 THz": {"by_the_defects": 160, "by_their_bonds_alone": 25, "in_the_pure_crystal": 22}, "8 THz": {"by_the_defects": 250, "by_their_bonds_alone": 180, "in_the_pure_crystal": 30}, "12 THz": {"by_the_defects": 250, "by_their_bonds_alone": 260, "in_the_pure_crystal": 100}}}, "lowest_resonance": {"frequency_THz": 6.7}, "the_guest's_neighbours": [{"to": "1 C", "distance_Å": 1.9, "stretching_constant_eV_per_Å2": 12.2}, {"to": "3 C", "distance_Å": 1.92, "stretching_constant_eV_per_Å2": 10.9}], "principal_stiffnesses_against_moving_that_atom_alone_eV_per_Å2": {"As": [28.1, 28.8, 30.4]}}, "HSE06": {"mean_conductivity_at_300_K_without_free_carriers_W_per_m_K": {"pure": 454, "1e17 per cm³": 452, "1e18 per cm³": 436, "1e19 per cm³": 340, "1e20 per cm³": 164, "1e21 per cm³": 55.6}, "defects_per_cm3_that_lower_it_by": {"a tenth": 2.8e+18, "half": 4.2e+19}, "with_1e20_defects_per_cm3": {"fall_at_300_K_percent": 64, "added_thermal_resistivity_at_300_K_m_K_per_kW": 3.9, "conductivity_at_300_K_with_part_of_the_scattering_W_per_m_K": {"the change of the bonds alone, as if the guest had no mass": 243}, "other_conductivities_W_per_m_K": {"across c, at 300 K": {"pure": 482, "with_defects": 167}, "along c, at 300 K": {"pure": 396, "with_defects": 158}, "at 200 K": {"pure": 973, "with_defects": 268}, "at 400 K": {"pure": 287, "with_defects": 122}, "at 600 K": {"pure": 165, "with_defects": 84.8}, "with boundaries that limit free paths to 20 nm, at 300 K": {"pure": 33.0, "with_defects": 20.2}, "with boundaries that limit free paths to 100 nm, at 300 K": {"pure": 98.2, "with_defects": 38.5}, "with boundaries that limit free paths to 1000 nm, at 300 K": {"pure": 251, "with_defects": 73.6}}, "below_which_half_of_the_heat_is_carried_by_relaxation_times_at_300_K": {"frequency_THz": {"pure": 5.1}, "free_path_nm": {"pure": 820}}, "mean_scattering_rates_of_phonons_at_300_K_per_ns": {"2 THz": {"by_the_defects": 0.59, "by_their_bonds_alone": 0.11, "in_the_pure_crystal": 1.8}, "3 THz": {"by_the_defects": 3.2, "by_their_bonds_alone": 0.7, "in_the_pure_crystal": 6.0}, "4 THz": {"by_the_defects": 12, "by_their_bonds_alone": 3.0, "in_the_pure_crystal": 5.9}, "6 THz": {"by_the_defects": 160, "by_their_bonds_alone": 25, "in_the_pure_crystal": 20}, "8 THz": {"by_the_defects": 240, "by_their_bonds_alone": 170, "in_the_pure_crystal": 30}, "12 THz": {"by_the_defects": 250, "by_their_bonds_alone": 260, "in_the_pure_crystal": 91}}}, "lowest_resonance": {"frequency_THz": 6.7}, "the_guest's_neighbours": [{"to": "1 C", "distance_Å": 1.9, "stretching_constant_eV_per_Å2": 14.1}, {"to": "3 C", "distance_Å": 1.91, "stretching_constant_eV_per_Å2": 12.4}], "principal_stiffnesses_against_moving_that_atom_alone_eV_per_Å2": {"As": [29.3, 30.2, 31.7]}}, "PBEsol": {"mean_conductivity_at_300_K_without_free_carriers_W_per_m_K": {"pure": 415, "1e17 per cm³": 413, "1e18 per cm³": 398, "1e19 per cm³": 310, "1e20 per cm³": 149, "1e21 per cm³": 51.3}, "defects_per_cm3_that_lower_it_by": {"a tenth": 2.9e+18, "half": 4.2e+19}, "with_1e20_defects_per_cm3": {"fall_at_300_K_percent": 64, "added_thermal_resistivity_at_300_K_m_K_per_kW": 4.3, "conductivity_at_300_K_with_part_of_the_scattering_W_per_m_K": {"the change of the bonds alone, as if the guest had no mass": 220}, "other_conductivities_W_per_m_K": {"across c, at 300 K": {"pure": 440, "with_defects": 151}, "along c, at 300 K": {"pure": 363, "with_defects": 144}, "at 200 K": {"pure": 888, "with_defects": 243}, "at 400 K": {"pure": 262, "with_defects": 111}, "at 600 K": {"pure": 151, "with_defects": 77.5}, "with boundaries that limit free paths to 20 nm, at 300 K": {"pure": 31.6, "with_defects": 19.3}, "with boundaries that limit free paths to 100 nm, at 300 K": {"pure": 92.0, "with_defects": 36.3}, "with boundaries that limit free paths to 1000 nm, at 300 K": {"pure": 230, "with_defects": 68.7}}, "below_which_half_of_the_heat_is_carried_by_relaxation_times_at_300_K": {"frequency_THz": {"pure": 4.9}, "free_path_nm": {"pure": 850}}, "mean_scattering_rates_of_phonons_at_300_K_per_ns": {"2 THz": {"by_the_defects": 0.7, "by_their_bonds_alone": 0.13, "in_the_pure_crystal": 2.2}, "3 THz": {"by_the_defects": 3.9, "by_their_bonds_alone": 0.9, "in_the_pure_crystal": 6.0}, "4 THz": {"by_the_defects": 15, "by_their_bonds_alone": 3.9, "in_the_pure_crystal": 5.8}, "6 THz": {"by_the_defects": 220, "by_their_bonds_alone": 36, "in_the_pure_crystal": 23}, "8 THz": {"by_the_defects": 240, "by_their_bonds_alone": 200, "in_the_pure_crystal": 35}, "12 THz": {"by_the_defects": 250, "by_their_bonds_alone": 270, "in_the_pure_crystal": 100}}}, "lowest_resonance": {"frequency_THz": 6.3}, "the_guest's_neighbours": [{"to": "1 C", "distance_Å": 1.91, "stretching_constant_eV_per_Å2": 13.2}, {"to": "3 C", "distance_Å": 1.92, "stretching_constant_eV_per_Å2": 11.5}], "principal_stiffnesses_against_moving_that_atom_alone_eV_per_Å2": {"As": [27.0, 27.6, 29.1]}}}, "agreement": "At 300 K, 1e20 of these defects per cm³ lower the mean conductivity by 62% in r²SCAN, 64% in HSE06 and 64% in PBEsol. So the methods agree closely on the added resistivity, whose largest value is 1.10 times the smallest. The lowest resonance is at 6.7 THz in r²SCAN, 6.7 THz in HSE06 and 6.3 THz in PBEsol.", "structure": {"host": {"cell_in_Å": {"r²SCAN": {"a": 3.076, "c": 10.071}, "HSE06": {"a": 3.069, "c": 10.048}, "PBEsol": {"a": 3.079, "c": 10.08}}, "sites_in_r²SCAN": [["Si", "2a", 0.0, 0.0, 0.0], ["Si", "2b", 0.3333, 0.6667, 0.25], ["C", "2a", 0.0, 0.0, 0.1874], ["C", "2b", 0.3333, 0.6667, 0.4381]], "starting_structure": "a calculated one from the Alexandria database"}, "the_guest's_place_in_r²SCAN_as_fractions_of_the_cell": [0.007, 0.004, 0.999], "nearby_atoms_in_r²SCAN_in_Å_from_the_guest_with_x_along_a_and_y_in_the_plane_of_a_and_b": [["As", 0.0, 0.0, 0.0], ["C", 1.55, 0.9, -0.64], ["C", -1.55, 0.92, -0.66], ["C", 0.02, -1.81, -0.66], ["C", 0.02, 0.01, 1.93], ["Si", 3.09, -0.02, 0.01], ["Si", 1.53, 2.68, 0.01], ["Si", 1.54, 0.89, -2.56], ["Si", 1.57, -2.7, 0.0], ["Si", -3.12, 0.14, -0.13], ["Si", -1.44, -2.77, -0.13], ["Si", -1.55, 2.71, 0.0], ["Si", 0.0, 1.82, 2.56], ["Si", 1.57, -0.91, 2.56], ["Si", -1.43, -0.83, 2.67], ["C", -0.01, -0.01, -3.15], ["Si", -1.54, 0.9, -2.59], ["Si", 0.01, -1.79, -2.59]]}, "notes": {"on all the methods": ["These values are for this defect alone, spread at random, with no clusters or precipitates. The higher concentrations may be far more than the crystal can dissolve.", "A charged defect comes with free carriers or with other defects that balance its charge, and their own scattering is left out, as is any heat that carriers conduct. For a shallow dopant, the free carriers can scatter more than the dopant does.", "The charge's pull on the ions is included only within the supercell. In 16 tests in r²SCAN, carrying it on to 11 Å by Coulomb's law typically raised the added resistivity by about 10% (from −4 to +21%), so it's probably a little low here, unless other charges screen that pull. The rates at the lowest frequencies typically rose by half, and at most nearly threefold, while some others fell. In 56 more tests it moved the lowest resonance by over 10% in about a tenth, and at most by a factor of two.", "Spin–orbit coupling is left out.", "In r²SCAN, the added resistivity at 1e20 per cm³ changes by 3.4% without the finest mesh of wavevectors, by relaxation times, and by 0.95% if the second neighbours' own force constants come from the strain alone.", "In the small supercell, one k-point leaves a force of up to 0.17 eV/Å in r²SCAN on the structure that was relaxed with several. So the defect feels its periodic images strongly there, and the other methods' differences from r²SCAN are less sure.", "The pure crystal's own force constants and scattering rates were calculated once beforehand, in 392 core-hours, which the runs below leave out.", "VASP prints its BRMIX warning once in a charged cell's first, rough run, since that starts from neutral atoms' density. That one is harmless."]}, "run_times": ["r²SCAN relaxation in VASP, 3 runs (73 to 257 atoms): 560 to 1,690 s each on 32 vCPUs (AMD EPYC, Intel Xeon).", "r²SCAN relaxation in VASP (73 atoms): 73 s on 16 vCPUs (Intel Xeon).", "r²SCAN force constants in VASP, 2 runs (73 atoms): 632 to 2,326 s each on 16 vCPUs (AMD EPYC).", "the change in the force constants, and the supercell's stability, 8 runs: 2 to 3 s each on 4 vCPUs (AMD EPYC, Intel Xeon).", "r²SCAN force constants in VASP, 8 runs (257 atoms): 1,246 to 6,172 s each on 32 vCPUs (AMD EPYC, Intel Xeon).", "the T-matrix, and the Boltzmann equation in phono3py, 3 runs: 253 to 276 s each on 16 vCPUs (Intel Xeon).", "the scattering's phase shifts, for any resonances, 3 runs: 55 to 68 s each on 16 vCPUs (AMD EPYC, Intel Xeon).", "HSE06 relaxation in VASP (73 atoms): 331 s on 16 vCPUs (Intel Xeon).", "HSE06 force constants in VASP, 2 runs (73 atoms): 823 to 2,563 s each on 16 vCPUs (AMD EPYC).", "PBEsol relaxation in VASP (73 atoms): 74 s on 16 vCPUs (Intel Xeon).", "PBEsol force constants in VASP (73 atoms): 702 s on 16 vCPUs (Intel Xeon)."]}